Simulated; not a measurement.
{"formula": "Ca2PtAlO6", "space_group": "P2_1/c", "property": "lattice thermal conductivity", "of": {"temperature_K": 600}, "method": {"name": "the phonons' Boltzmann equation with three-phonon, four-phonon and isotope scattering but none by electrons, and wave-like tunnelling between branches, on forces from r²SCAN", "program": "The DFT code, phono3py 4.13 and FourPhonon 1.3, with our own scripts for the force constants", "known_error": "In our test on six metals, against the lattice's part in published calculations that have the electrons' scattering, three came within 15% and three were about 2 to 4 times too high, and four carbides and nitrides that we checked for their high values were 4 to 9 times too high."}, "notes": ["The crystal is taken as perfectly ordered, and any mixing of its elements on one kind of site, as in a solid solution, would usually lower the conductivity, and greatly if their masses differ widely.", "The conductivity is a mean over directions, for the perfect lattice as it is at 0 K, whether or not that survives to this temperature.", "The force constants were fitted to the forces in 70 randomly displaced supercells, without the long-range forces of Born charges, which need a gap.", "In r²SCAN the crystal has no gap, or one of under 0.1 eV. Heat that electrons carry, which is most of a good metal's, is left out, and so is their scattering of phonons. In our test, InAs, InSb and black phosphorus, whose calculated gaps are under 0.1 eV, came within 13% of their measured conductivities. Cu, TiC and θ-TaN came within 15% of the lattice's part in published calculations that have that scattering, but W was 4 times as high. Al was about 2 to 3.5 times as high as published even without it. TiN, HfN, TaC and NbC, which were checked for their high values, were 4 to 9 times as high as published lattice parts.", "The strongest bonds set the cubic forces' share, which says little of a loosely held atom.", "The carriers' medians are weighted by the heat that each mode carries, and that of the free path needn't be the product of the other two. These medians follow whichever modes still carry the heat, so more scattering can raise them.", "Branches are counted from the lowest at each wavevector.", "The phonons' mesh has 315 wavevectors, and a listed mode's share of the heat is that of all its equivalent wavevectors together. The modes nearest Γ also stand for the longer waves that the mesh misses, so their shares, and those of the lowest frequencies, depend on the mesh.", "Tunnelling between branches is in the conductivity, and is left out of the shares of the heat and of the medians.", "The heat capacity and the diffusivity too are the vibrations' alone.", "The supercells' electrons are smeared by 0.2 eV, which weakens any anomaly that comes from the Fermi surface.", "Wavevectors q are in the reciprocal axes of the conventional cell.", "The values leave out spin–orbit coupling."], "structure": {"cell": {"a": 5.312, "b": 5.4, "c": 9.214, "beta": 125.18}, "sites": [["Ca", "4e", 0.2396, 0.0474, 0.75], ["Pt", "2a", 0, 0, 0], ["Al", "2d", 0.5, 0, 0.5], ["O", "4e", 0.1688, 0.201, 0.4588], ["O", "4e", 0.2574, 0.7126, 0.4569], ["O", "4e", 0.3373, 0.0188, 0.2561]], "relaxed_in": "r²SCAN", "starting_structure": "a calculated one from the Alexandria database"}, "values": {"conductivity_W_per_m_K": 4.0, "conductivity_by_axis_W_per_m_K": {"a": 3.7, "b": 3.9, "c": 4.2}, "principal_conductivities_W_per_m_K": [3.7, 3.9, 4.3], "isotopically_pure_conductivity_W_per_m_K": 4.0, "conductivity_in_100_nm_grains_W_per_m_K": 3.1, "conductivity_by_axis_within_one_100_nm_grain_W_per_m_K": {"a": 3.0, "b": 3.1, "c": 3.3}, "frequency_below_which_heat_is_carried_in_100_nm_grains_cm-1": {"50%": 88, "90%": 214}, "percent_of_heat_by_the_lowest_three_branches_in_100_nm_grains": 70, "lattice_thermal_diffusivity_mm2_per_s": 1.1, "isochoric_heat_capacity_MJ_per_m3_K": 3.56, "heat_carriers": {"median_free_path_nm": 22, "median_speed_km_per_s": 3.6, "median_lifetime_ps": 5.4, "percent_of_heat_capacity_that_carries_half_the_heat": 0.51}, "frequency_below_which_heat_is_carried_cm-1": {"50%": 82, "90%": 182}, "percent_of_heat_by_frequency_cm-1": {"0 to 50": 20, "50 to 100": 49, "100 to 150": 18, "150 to 200": 5, "200 to 250": 3, "250 to 300": 1, "over 300": 5}, "percent_of_heat_by_branch": {"1": 20, "2": 27, "3": 30, "4": 4, "5": 4, "6": 2, "7 to 60": 13}, "modes_that_carry_the_most_heat": [{"branch": 3, "at": "q = (0, 1/7, 1/5)", "equivalent_wavevectors": 4, "frequency_cm-1": 89, "speed_km_per_s": 6.6, "lifetime_ps": 8.5, "percent_of_heat": 4.3}, {"branch": 3, "at": "q = (1/9, 0, −1/5)", "equivalent_wavevectors": 2, "frequency_cm-1": 56, "speed_km_per_s": 6.8, "lifetime_ps": 15, "percent_of_heat": 4.2}, {"branch": 3, "at": "q = (1/9, 0, 0)", "equivalent_wavevectors": 2, "frequency_cm-1": 59, "speed_km_per_s": 6.8, "lifetime_ps": 12, "percent_of_heat": 3.5}, {"branch": 3, "at": "q = (0, 1/7, 0)", "equivalent_wavevectors": 2, "frequency_cm-1": 59, "speed_km_per_s": 6.4, "lifetime_ps": 10, "percent_of_heat": 3.2}, {"branch": 3, "at": "q = (1/9, 1/7, −1/5)", "equivalent_wavevectors": 4, "frequency_cm-1": 83, "speed_km_per_s": 6.5, "lifetime_ps": 6.0, "percent_of_heat": 3.0}, {"branch": 3, "at": "q = (1/9, 1/7, 0)", "equivalent_wavevectors": 4, "frequency_cm-1": 83, "speed_km_per_s": 6.3, "lifetime_ps": 5.8, "percent_of_heat": 2.7}, {"branch": 2, "at": "q = (0, 1/7, 0)", "equivalent_wavevectors": 2, "frequency_cm-1": 37, "speed_km_per_s": 4.2, "lifetime_ps": 20, "percent_of_heat": 2.6}, {"branch": 1, "at": "q = (0, 0, 1/5)", "equivalent_wavevectors": 2, "frequency_cm-1": 35, "speed_km_per_s": 3.9, "lifetime_ps": 21, "percent_of_heat": 2.1}], "heat_capacity_weighted_anharmonic_linewidth_percent_of_frequency": 3.5, "cubic_forces_at_classical_thermal_displacements_percent_of_harmonic": 22, "four_phonon_percent_of_heat_carrying_phonons_scattering": 10, "tunnelling_percent_of_conductivity": 15}, "ground_state": {"method": "r²SCAN", "program": "dft", "energy_above_hull_meV_per_atom": 42, "magnetic_order": "none"}, "notes_on_the_results": {"notes": ["The direction of the lowest principal value lies 7° from a.", "The conductivity would be 11% higher without four-phonon scattering, and unchanged in the relaxation-time approximation.", "Our own correction for the longest sound waves, which phono3py's mesh samples poorly, gives 15% of the conductivity.", "The grains' walls are taken to scatter every phonon. The conductivity in grains includes 0.58 W/(m K) of tunnelling, which was calculated again with the walls' scattering added to the modes' widths. The values by axis within one grain include tunnelling.", "Tunnelling isn't calculated again for the mean values without four-phonon scattering and with one isotope of each element, but is held at 0.58 W/(m K).", "By the fitted force constants, the lowest optical mode at Γ is 117 cm⁻¹, moving the atoms mostly along a, with 61% of its kinetic energy on Pt, 18% on O and 18% on Ca; and the lowest mode of the waves that double the cell, at q = (0, 0, 1/2), is 82 cm⁻¹, moving the atoms mostly along a, with 52% of its kinetic energy on Pt, 23% on O and 19% on Ca. A mode can be low because its atoms are heavy, so these shares needn't show which atom is held most loosely.", "A separate calculation of its harmonic spectrum, by frozen waves, found no imaginary mode at its own wavevectors."]}, "run_times": {"this_property": ["Drawing of randomly displaced supercells: 2 s on 4 vCPUs (AMD EPYC).", "r²SCAN single point, 74 runs: from 20 s (60 atoms, 30 k-points) to 1.9 min (100 atoms, 48 k-points) on 16 vCPUs (AMD EPYC), summing to 59 min.", "phono3py and FourPhonon, phonon Boltzmann transport with three-phonon scattering and randomly sampled four-phonon processes, after a fit of force constants to given forces (20 atoms, 315 three-phonon q-points): 6.4 min on 16 vCPUs (AMD EPYC).", "Together these used 17 vCPU-hours."]}}